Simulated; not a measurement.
{"formula": "PaZrBr5", "space_group": "P2_1/m", "property": "relaxed structure and formation energy", "method": {"name": "r²SCAN+rVV10", "program": "dft", "known_error": "On compounds of Pa to Cm in our tests, with or without rVV10, it missed over 50 measured formation enthalpies by 0.07 to 0.08 eV per atom and 147 volumes by 2.2% on average. Its competing phases and elements may have used any of our builds. Put on one zero, their energies agreed within 0.13 meV per atom in nine of ten, but about one magnetic run in fifty ended in another state."}, "notes": ["The values with spin–orbit coupling rest on a further run, with no atom moved and the spins started along c. All the others leave it out. With Pa to Cm we haven't tested the coupling's effect on the formation energy against measurement, and it can differ much between functionals and between programs.", "The hull is built from a list of measured and predicted phases of these elements, in the same method. Most of those were relaxed by a learned potential and then loosely by DFT, which in a few left the potential's cell as it was.", "In our tests the cohesive energies of 22 transition metals missed by 0.4 eV per atom on average, and a compound carries its elements' errors in proportion.", "In our tests the cohesive energies of Th to Cm missed by up to 1 eV per atom.", "A label such as Br1 counts that element's sites, in the structure's order.", "Our list of phases has no other structure of this formula, so none was compared.", "Few compounds of Pa have been made, so a missing competing phase is likelier than usual.", "A partly filled 5f shell has several states in r²SCAN, and a calculation can end in one that is up to 0.1 eV per atom above the lowest, with another gap and another ranking of the magnetic orders. In our tests, r²SCAN's volumes for metals with moments on uranium, plutonium or americium ran from 6% too small to 15% too large.", "Protactinium has no stable isotope, so this crystal is radioactive.", "Without a U, r²SCAN+rVV10 can turn an insulating oxide or halide with moments into a metal.", "r²SCAN+rVV10 can give a metal moments that are too large, or that the real one lacks, and can choose the wrong order."], "caution": "Some of these results are doubtful; see the notes after them.", "values": {"formation_energy_eV_per_atom": -1.496, "energy_above_hull_meV_per_atom": 89, "cohesive_energy_eV_per_atom": 4.39, "band_gap_eV": 0.0, "states_at_fermi_level_per_eV_per_atom": 0.08, "unenhanced_sommerfeld_coefficient_mJ_per_K2_per_mol_of_atoms": 0.2, "density_g_per_cm3": 6.02, "volume_Å3_per_atom": 28.45, "magnetic_order": "ferromagnetic", "kind_of_order_is_decided_in_this_method": false, "net_moment_μB_per_formula_unit": 1.99, "formation_energy_with_spin_orbit_eV_per_atom": -1.486, "band_gap_with_spin_orbit_eV": 0.0, "states_at_fermi_level_with_spin_orbit_per_eV_per_atom": 0.14, "dimensions_of_bonding": 1, "is_polar": false, "nearest_neighbours_Å": {"Zr–Br": 2.72, "Pa–Br": 2.94}, "neighbours": {"Pa": "7 Br at 2.94 to 2.98 Å and 2 Pa at 3.59 Å", "Zr": "6 Br (5 at 2.72 and 1 at 2.73 Å) and 2 Zr at 3.59 Å [ZrBr₆ trigonal prism]", "Br1": "3 Pa (1 at 2.96 and 2 at 2.97 Å)", "Br2 and Br3": "2 Zr at 2.72 Å (83° apart)", "Br4 and Br5": "1 Zr at 2.72 to 2.73 Å and 2 Pa at 2.94 to 2.98 Å"}, "shortest_distances_of_other_pairs_Å": {"Pa–Zr": 3.92}, "lowest_mixture_of_other_formulas": [{"formula": "PaBr3", "space_group": "Cmcm", "share_of_atoms": 0.571, "formation_energy_eV_per_atom": -1.637, "structure_is_by_analogy": true}, {"formula": "ZrBr2", "space_group": "R3m", "share_of_atoms": 0.429, "formation_energy_eV_per_atom": -1.515, "structure_is_from": "our own calculations"}], "energy_above_that_mixture_meV_per_atom": 89}, "structure": {"cell": {"a": 8.243, "b": 3.595, "c": 13.447, "beta": 88.81}, "sites": [["Pa", "2e", 0.0762, 0.25, 0.1218], ["Zr", "2e", 0.6614, 0.25, 0.6782], ["Br", "2e", 0.2034, 0.25, 0.9147], ["Br", "2e", 0.2602, 0.25, 0.4667], ["Br", "2e", 0.5846, 0.25, 0.3], ["Br", "2e", 0.6419, 0.25, 0.8813], ["Br", "2e", 0.9873, 0.25, 0.705]], "relaxed_in": "r²SCAN+rVV10", "before_relaxation": {"source": "a calculated one from the Alexandria database", "space_group": "P2_1/m", "cell": {"a": 8.795, "b": 3.603, "c": 14.473, "beta": 91.56}, "sites": [["Pa", "2e", 0.0752, 0.25, 0.118], ["Zr", "2e", 0.6759, 0.25, 0.6876], ["Br", "2e", 0.1871, 0.25, 0.926], ["Br", "2e", 0.2502, 0.25, 0.4456], ["Br", "2e", 0.5565, 0.25, 0.2987], ["Br", "2e", 0.6612, 0.25, 0.8775], ["Br", "2e", 0.984, 0.25, 0.7231]]}}, "notes_on_the_results": {"notes": ["DFT reaches this structure both by itself and after a learned potential has taken the relaxation's first steps. No distortion of lower symmetry was looked for, except any that an order of spins or orbitals brings, so the crystal may be unstable against one.", "The states at the Fermi level are averaged over about 0.1 eV. Its bands overlap so little that this average may be what gives it most of them, so they and the Sommerfeld coefficient are only rough.", "Another state ties with parallel spins, which are shown by convention.", "Through its 7 Br, Pa shares faces with 2 Pa, and edges with 2 Pa and 2 Zr. Through its 6 Br, Zr shares edges with 2 Pa and 2 Zr.", "The strongest bonds, judged by their lengths, form chains, and the shortest contact between those is Br–Br at 3.63 Å.", "The formation energy is relative to tetragonal Pa, ω-Zr (lower in r²SCAN+rVV10 than its usual form) and solid Br₂.", "The moments on protactinium are the spins alone, without the orbital moment, which opposes the spin and is usually as large or larger. The real moments on protactinium, and their order, may be quite different, and in many such metals they vanish.", "The magnetic order is undecided, since the lowest states are too close to rank with confidence.", "Any gap is under 0.05 eV, as the valence and conduction bands touch or nearly do. DFT can miss strong correlation in the 5f bands of protactinium, so the real states at the Fermi level may be quite different.", "With spin–orbit coupling it has no gap, as the valence and conduction bands, of both spins together, touch. Without it there is none, as they touch."]}, "run_times": {"relaxation_and_ground_state": ["The learned potential PET-MAD, first guess at the structure, which DFT may not use (14 atoms): 9 s on 4 vCPUs (AMD EPYC).", "r²SCAN+rVV10 single point, 23 runs (spin-polarised): from 6 s (14 atoms, 48 k-points, light settings) to 2.0 min (56 atoms, 16 k-points, light settings) on 16 vCPUs (Intel Xeon), summing to 7.8 min.", "r²SCAN+rVV10 single point, 2 runs (14 atoms): 14 s (48 k-points, light settings) and 28 s (20 k-points, spin-polarised) on 4 vCPUs (Intel Xeon).", "r²SCAN+rVV10 relaxation, 6 runs (spin-polarised): from 13 s (14 atoms, 42 k-points, 2 steps) to 40 s (28 atoms, 112 k-points, 2 steps) on 16 vCPUs (Intel Xeon), summing to 2.9 min.", "r²SCAN+rVV10 single point with band energies, 4 runs (14 atoms, 224 k-points, spin-polarised): from 33 s (bands at 11 k-points) to 54 s (bands at 180 k-points) on 16 vCPUs (Intel Xeon), summing to 2.7 min.", "r²SCAN+rVV10 single point with density of states (14 atoms, 48 k-points, 384-point k-mesh for the density of states, spin-polarised): 16 s on 16 vCPUs (Intel Xeon).", "r²SCAN+rVV10+SOC single point with density of states (14 atoms, 48 k-points, 384-point k-mesh for the density of states): 6.9 min on 16 vCPUs (Intel Xeon).", "r²SCAN+rVV10+SOC single point with band energies (14 atoms, 48 k-points, bands at 20 k-points): 50 s on 16 vCPUs (Intel Xeon).", "Together these used 5.8 vCPU-hours."]}}